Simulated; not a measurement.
{"material": "CuZn(110) on LiGaO₂(010) (β-NaFeO₂ structure)", "family": "metal films on oxides and halides", "design": {"metal": "CuZn(110)", "substrate": "LiGaO2(010)"}, "interface": "CuZn(110) on LiGaO₂(010) (β-NaFeO₂ structure)", "metal_structure": "caesium chloride", "model": "A clean film on a clean face, at 0 K. It is strained to a common cell with at least six of its atoms to a layer, and never to a smaller one or a multiple of that, even where the two lattices match, so it usually meets the face at many different sites. The work of adhesion is the work to part them, or twice the metal's surface energy if that is less. The contact angle follows from it by the Young–Dupré equation.", "method": "r²SCAN+rVV10 with PAW at 450 eV, in the DFT code. The learned potential PET-MAD searched for the face's reconstruction and the film's placing, and DFT relaxed the lowest that it found, with the ceramic's lower half held and the film's outer layers rigid. There is no dipole correction. Each material's crystal and surface energy, and an insulator's band edges, were calculated once beforehand, and aren't among this design's timed runs.", "check_against_measurements": {"summary": "The work of adhesion was compared with published wetting, mostly read at second hand (Harding 1970, Ogino 1973, Li 1992, Gladkikh 2015, and others). Nearly all is of liquid drops, whose works were divided by 0.78, the median ratio of the liquids' measured tensions to the calculated surface energies. On 46 pairs, changes were 0.73 J/m² off, against 0.84 for predicting none, but changes of substrate alone were no better than predicting none, and Fe, Co and Ni on silica came out about 1 J/m² too low. So the least change is supported only for a change of metal. A single contact angle, fitted to all pairs, does better, at 0.60. Pairs that reacted in the laboratory were left out, though some are allowed here, such as Ti on MgO. The angle was not scored, and the height and the barrier are unchecked. Three pairs that were found later, on Y₂O₃ and BaTiO₃, were missed by 0.4 to 0.6 J/m², and leave those figures nearly as they are. Only 16 of the listed crystals were compared, so the rest are unchecked, as are films of Sb, Bi and compounds.", "properties": {"work of adhesion": {"bar": "missed, with an error in a change of 0.73 J/m² where at most 0.45 was allowed, and 73% of signs right where 80% were needed", "least_change_taken_as_resolved": "0.8 J/m²"}}, "failed": {"a work of adhesion's change between two substrates": "an error in a change of 0.68 J/m², against a bar of 0.45 and 0.60 for predicting no change"}}, "warnings": ["The film is perfectly ordered, and none of its elements is let gather at a face. Its contact angle is only formal."], "work_of_adhesion_J_per_m2": 1.13, "work_to_part_J_per_m2": 1.13, "work_to_part_before_sides_relax_J_per_m2": 2.03, "work_to_part_by_PET_MAD_J_per_m2": 0.94, "given_back_as_sides_relax_J_per_m2": {"film": 0.27, "ceramic": 0.64}, "contact_angle_degrees": 108, "metal_surface_energy_J_per_m2": 1.61, "ceramic_surface_energy_mean_of_both_faces_J_per_m2": 1.57, "first_layer_above_highest_ceramic_atom_angstrom": 1.82, "first_layer_to_nearest_ceramic_atom": {"Cu–O": {"least_angstrom": 2.18, "mean_angstrom": 2.85, "film_atoms": 7, "film_atoms_near_the_least": 2, "near_means_within_angstrom": 0.35}, "Cu–Ga": {"least_angstrom": 2.38, "mean_angstrom": 3.04, "film_atoms": 7, "film_atoms_near_the_least": 2, "near_means_within_angstrom": 0.35}, "Cu–Li": {"least_angstrom": 2.54, "mean_angstrom": 3.24, "film_atoms": 7, "film_atoms_near_the_least": 1, "near_means_within_angstrom": 0.35}, "Zn–O": {"least_angstrom": 2.03, "mean_angstrom": 2.29, "film_atoms": 7, "film_atoms_near_the_least": 6, "near_means_within_angstrom": 0.35}, "Zn–Ga": {"least_angstrom": 2.4, "mean_angstrom": 2.83, "film_atoms": 7, "film_atoms_near_the_least": 2, "near_means_within_angstrom": 0.35}, "Zn–Li": {"least_angstrom": 2.59, "mean_angstrom": 3.07, "film_atoms": 7, "film_atoms_near_the_least": 4, "near_means_within_angstrom": 0.35}}, "in_the_top_angstrom_of_a_cell_of_the_bare_face": "2 O, 1 Li and 1 Ga", "area_angstrom2": 80.4, "film_principal_strains": [0.0328, -0.0693], "angle_as_laid_between_film_shortest_in_plane_bond_and_face_shortest_repeat_degrees": 0.0, "k_mesh": [5, 2, 1], "electron_barrier_with_HSE06_edges_eV": 1.57, "ceramic_HSE06_gap_on_its_mesh_eV": 5.12, "barrier_range_over_the_middle_atoms_eV": 0.3, "barrier_definition": "The bulk's HSE06 conduction edge, lined up on the electrostatic potential at the slab's middle atoms, less the slab's r²SCAN+rVV10 Fermi level. The range is the span of those atoms' line-ups. That span is between single sites of a thin, relaxed slab, and isn't the mean's error. In 173 test designs the innermost atoms alone moved the mean by at most about 0.25 eV.", "bulk_HSE06_and_r2SCAN_edges_seconds_on_16_CPUs": 58, "crystals": ["LiGaO₂ is indexed in Pna21, with a = 5.373 Å, b = 6.331 Å, c = 4.986 Å, as DFT relaxed it. It started from the Crystallography Open Database's entry 1526802, which PET-MAD relaxed first.", "CuZn is indexed in Pm-3m, with a = 2.906 Å, as DFT relaxed it. It started from the Crystallography Open Database's entry 9008814, which PET-MAD relaxed first."], "structure_relaxed_by_PET_MAD": {"cell_angstrom": [[4.986, 0.0, 0.0], [0.0, 16.119, 0.0], [0.0, 0.0, 30.756]], "elements": ["O", "O", "O", "Ga", "Ga", "Ga", "Li", "Li", "Li", "O", "O", "O", "O", "O", "O", "Li", "Li", "Li", "Ga", "Ga", "Ga", "O", "O", "O", "O", "O", "O", "Ga", "Ga", "Ga", "Li", "Li", "Li", "O", "O", "O", "O", "O", "O", "Li", "Li", "Li", "Ga", "Ga", "Ga", "O", "O", "O", "O", "O", "O", "Ga", "Ga", "Ga", "Li", "Li", "Li", "O", "O", "O", "O", "O", "O", "Li", "Li", "Li", "Ga", "Ga", "Ga", "O", "O", "O", "O", "O", "O", "Ga", "Ga", "Ga", "Li", "Li", "Li", "O", "O", "O", "O", "O", "O", "Li", "Li", "Li", "Ga", "Ga", "Ga", "O", "O", "O", "Zn", "Zn", "Zn", "Zn", "Zn", "Zn", "Zn", "Cu", "Cu", "Cu", "Cu", "Cu", "Cu", "Cu", "Zn", "Zn", "Zn", "Zn", "Zn", "Zn", "Zn", "Cu", "Cu", "Cu", "Cu", "Cu", "Cu", "Cu", "Zn", "Zn", "Zn", "Zn", "Zn", "Zn", "Zn", "Cu", "Cu", "Cu", "Cu", "Cu", "Cu", "Cu", "Zn", "Zn", "Zn", "Zn", "Zn", "Zn", "Zn", "Cu", "Cu", "Cu", "Cu", "Cu", "Cu", "Cu"], "positions_angstrom": [[0.648, 4.988, 5.5], [0.648, 10.361, 5.5], [0.648, 15.734, 5.5], [4.931, 3.453, 5.855], [4.931, 8.826, 5.855], [4.931, 14.199, 5.855], [2.472, 4.929, 5.558], [2.472, 10.302, 5.558], [2.472, 15.675, 5.558], [3.184, 3.11, 5.654], [3.184, 8.482, 5.654], [3.184, 13.856, 5.654], [0.677, 2.325, 7.083], [0.677, 7.698, 7.083], [0.677, 13.071, 7.083], [0.06, 0.525, 7.061], [0.06, 5.898, 7.061], [0.06, 11.271, 7.061], [2.525, 2.236, 7.132], [2.525, 7.609, 7.132], [2.525, 12.982, 7.132], [3.082, 0.49, 7.204], [3.082, 5.863, 7.204], [3.082, 11.236, 7.204], [3.078, 3.174, 8.642], [3.078, 8.547, 8.642], [3.078, 13.92, 8.642], [2.52, 4.931, 8.702], [2.52, 10.304, 8.702], [2.52, 15.677, 8.702], [0.051, 3.132, 8.771], [0.051, 8.505, 8.771], [0.051, 13.878, 8.771], [0.669, 5.002, 8.779], [0.669, 10.375, 8.779], [0.669, 15.748, 8.779], [3.165, 0.38, 10.229], [3.165, 5.753, 10.229], [3.165, 11.126, 10.229], [2.543, 2.248, 10.294], [2.543, 7.621, 10.294], [2.543, 12.994, 10.294], [0.029, 0.447, 10.305], [0.029, 5.82, 10.305], [0.029, 11.193, 10.305], [0.58, 2.203, 10.372], [0.58, 7.576, 10.372], [0.58, 12.949, 10.372], [0.583, 4.885, 11.818], [0.575, 10.275, 11.825], [0.551, 15.648, 11.837], [0.042, 3.125, 11.891], [0.047, 8.511, 11.873], [0.014, 13.883, 11.878], [2.553, 4.918, 11.872], [2.541, 10.304, 11.859], [2.524, 15.696, 11.882], [3.173, 3.052, 11.986], [3.182, 8.442, 11.92], [3.146, 13.833, 11.961], [0.666, 2.319, 13.446], [0.704, 7.679, 13.395], [0.627, 13.078, 13.435], [0.004, 0.436, 13.515], [0.098, 5.806, 13.482], [0.019, 11.198, 13.47], [2.518, 2.25, 13.505], [2.552, 7.597, 13.419], [2.479, 12.995, 13.451], [3.011, 0.472, 13.597], [3.107, 5.842, 13.538], [3.04, 11.246, 13.519], [3.088, 3.168, 15.034], [3.157, 8.584, 14.87], [2.973, 13.888, 15.014], [2.605, 4.946, 15.071], [2.505, 10.289, 14.998], [2.419, 15.643, 15.059], [0.075, 3.129, 15.153], [0.11, 8.506, 15.073], [-0.048, 13.829, 15.194], [0.758, 5.004, 15.22], [0.662, 10.378, 15.16], [0.574, 15.715, 15.249], [3.061, 0.322, 16.613], [3.329, 5.908, 16.492], [3.135, 11.111, 16.528], [2.455, 2.205, 16.563], [2.685, 7.652, 16.356], [2.318, 12.835, 16.437], [4.949, 0.346, 16.844], [5.225, 5.916, 16.752], [5.001, 10.999, 16.776], [0.515, 2.178, 16.884], [0.828, 7.678, 16.705], [0.465, 12.821, 17.01], [5.382, 10.478, 19.124], [6.401, 8.22, 18.529], [9.148, 13.1, 18.572], [6.191, 17.582, 18.889], [7.609, 15.382, 18.431], [4.754, 19.652, 18.3], [8.083, 22.0, 18.567], [7.866, 10.635, 18.669], [3.906, 8.284, 19.008], [6.626, 13.058, 18.889], [8.625, 17.599, 19.24], [5.151, 15.38, 19.055], [7.3, 19.774, 19.15], [5.611, 21.79, 19.109], [7.104, 11.718, 20.949], [8.547, 9.516, 21.07], [5.738, 14.039, 21.088], [7.82, 18.657, 21.236], [4.36, 16.339, 21.188], [6.434, 20.963, 21.2], [4.929, 23.252, 21.046], [6.059, 9.342, 21.131], [7.404, 23.241, 20.706], [4.597, 11.818, 21.03], [6.858, 16.299, 20.957], [8.225, 14.088, 20.644], [5.314, 18.724, 20.904], [8.903, 20.952, 20.919], [5.654, 10.771, 23.201], [7.078, 8.469, 23.201], [9.215, 13.074, 23.201], [6.366, 17.68, 23.201], [7.791, 15.377, 23.201], [4.941, 19.982, 23.201], [8.503, 22.285, 23.201], [8.147, 10.771, 23.201], [4.585, 8.468, 23.201], [6.722, 13.074, 23.201], [8.859, 17.679, 23.201], [5.297, 15.377, 23.201], [7.434, 19.982, 23.201], [6.01, 22.285, 23.201], [7.434, 11.923, 25.256], [8.859, 9.62, 25.256], [6.01, 14.225, 25.256], [8.147, 18.831, 25.256], [4.585, 16.528, 25.256], [6.722, 21.134, 25.256], [5.297, 23.436, 25.256], [6.366, 9.62, 25.256], [7.791, 23.436, 25.256], [4.941, 11.923, 25.256], [7.078, 16.528, 25.256], [8.503, 14.225, 25.256], [5.654, 18.831, 25.256], [9.215, 21.134, 25.256]]}, "structure_relaxed_by_DFT": {"cell_angstrom": [[4.986, 0.0, 0.0], [0.0, 16.119, 0.0], [0.0, 0.0, 30.756]], "elements": ["O", "O", "O", "Ga", "Ga", "Ga", "Li", "Li", "Li", "O", "O", "O", "O", "O", "O", "Li", "Li", "Li", "Ga", "Ga", "Ga", "O", "O", "O", "O", "O", "O", "Ga", "Ga", "Ga", "Li", "Li", "Li", "O", "O", "O", "O", "O", "O", "Li", "Li", "Li", "Ga", "Ga", "Ga", "O", "O", "O", "O", "O", "O", "Ga", "Ga", "Ga", "Li", "Li", "Li", "O", "O", "O", "O", "O", "O", "Li", "Li", "Li", "Ga", "Ga", "Ga", "O", "O", "O", "O", "O", "O", "Ga", "Ga", "Ga", "Li", "Li", "Li", "O", "O", "O", "O", "O", "O", "Li", "Li", "Li", "Ga", "Ga", "Ga", "O", "O", "O", "Zn", "Zn", "Zn", "Zn", "Zn", "Zn", "Zn", "Cu", "Cu", "Cu", "Cu", "Cu", "Cu", "Cu", "Zn", "Zn", "Zn", "Zn", "Zn", "Zn", "Zn", "Cu", "Cu", "Cu", "Cu", "Cu", "Cu", "Cu", "Zn", "Zn", "Zn", "Zn", "Zn", "Zn", "Zn", "Cu", "Cu", "Cu", "Cu", "Cu", "Cu", "Cu", "Zn", "Zn", "Zn", "Zn", "Zn", "Zn", "Zn", "Cu", "Cu", "Cu", "Cu", "Cu", "Cu", "Cu"], "positions_angstrom": [[0.648, 4.988, 5.5], [0.648, 10.361, 5.5], [0.648, 15.734, 5.5], [4.931, 3.453, 5.855], [4.931, 8.826, 5.855], [4.931, 14.199, 5.855], [2.472, 4.929, 5.558], [2.472, 10.302, 5.558], [2.472, 15.675, 5.558], [3.184, 3.11, 5.654], [3.184, 8.482, 5.654], [3.184, 13.856, 5.654], [0.677, 2.325, 7.083], [0.677, 7.698, 7.083], [0.677, 13.071, 7.083], [0.06, 0.525, 7.061], [0.06, 5.898, 7.061], [0.06, 11.271, 7.061], [2.525, 2.236, 7.132], [2.525, 7.609, 7.132], [2.525, 12.982, 7.132], [3.082, 0.49, 7.204], [3.082, 5.863, 7.204], [3.082, 11.236, 7.204], [3.078, 3.174, 8.642], [3.078, 8.547, 8.642], [3.078, 13.92, 8.642], [2.52, 4.931, 8.702], [2.52, 10.304, 8.702], [2.52, 15.677, 8.702], [0.051, 3.132, 8.771], [0.051, 8.505, 8.771], [0.051, 13.878, 8.771], [0.669, 5.002, 8.779], [0.669, 10.375, 8.779], [0.669, 15.748, 8.779], [3.165, 0.38, 10.229], [3.165, 5.753, 10.229], [3.165, 11.126, 10.229], [2.543, 2.248, 10.294], [2.543, 7.621, 10.294], [2.543, 12.994, 10.294], [0.029, 0.447, 10.305], [0.029, 5.82, 10.305], [0.029, 11.193, 10.305], [0.58, 2.203, 10.372], [0.58, 7.576, 10.372], [0.58, 12.949, 10.372], [0.584, 4.884, 11.81], [0.579, 10.27, 11.814], [0.553, 15.643, 11.826], [0.031, 3.128, 11.888], [0.042, 8.51, 11.877], [0.006, 13.883, 11.878], [2.55, 4.921, 11.878], [2.542, 10.3, 11.865], [2.521, 15.692, 11.883], [3.165, 3.05, 11.967], [3.178, 8.437, 11.913], [3.139, 13.826, 11.941], [0.658, 2.318, 13.427], [0.702, 7.68, 13.39], [0.624, 13.068, 13.418], [-0.006, 0.432, 13.521], [0.093, 5.808, 13.492], [0.018, 11.192, 13.478], [2.509, 2.243, 13.489], [2.55, 7.595, 13.421], [2.476, 12.98, 13.435], [3.006, 0.47, 13.567], [3.107, 5.842, 13.519], [3.044, 11.237, 13.5], [3.083, 3.168, 15.0], [3.155, 8.584, 14.863], [2.977, 13.885, 14.975], [2.597, 4.945, 15.057], [2.507, 10.294, 14.998], [2.408, 15.636, 15.036], [0.067, 3.126, 15.14], [0.114, 8.511, 15.088], [-0.049, 13.827, 15.206], [0.755, 5.013, 15.193], [0.665, 10.388, 15.143], [0.566, 15.712, 15.217], [3.055, 0.318, 16.564], [3.328, 5.911, 16.462], [3.145, 11.121, 16.511], [2.449, 2.198, 16.528], [2.674, 7.662, 16.364], [2.344, 12.855, 16.417], [4.934, 0.355, 16.811], [5.22, 5.913, 16.738], [5.018, 11.029, 16.769], [0.506, 2.18, 16.817], [0.825, 7.676, 16.713], [0.476, 12.86, 16.979], [5.355, 10.461, 19.079], [6.424, 8.157, 18.586], [9.116, 13.095, 18.605], [6.212, 17.562, 18.858], [7.655, 15.348, 18.448], [4.748, 19.628, 18.272], [8.089, 21.993, 18.561], [7.846, 10.636, 18.674], [3.943, 8.25, 18.978], [6.59, 13.074, 18.832], [8.644, 17.569, 19.17], [5.167, 15.373, 18.995], [7.289, 19.755, 19.098], [5.62, 21.754, 19.07], [7.029, 11.68, 20.88], [8.513, 9.489, 20.995], [5.673, 14.002, 21.007], [7.788, 18.61, 21.159], [4.332, 16.31, 21.118], [6.414, 20.921, 21.138], [4.929, 23.205, 20.973], [6.025, 9.297, 21.054], [7.415, 23.197, 20.723], [4.52, 11.791, 20.967], [6.825, 16.253, 20.912], [8.154, 14.034, 20.713], [5.279, 18.702, 20.84], [8.881, 20.911, 20.867], [5.699, 10.786, 23.126], [7.124, 8.484, 23.126], [9.261, 13.089, 23.126], [6.412, 17.695, 23.126], [7.836, 15.392, 23.126], [4.987, 19.997, 23.126], [8.548, 22.3, 23.126], [8.192, 10.786, 23.126], [4.631, 8.484, 23.126], [6.768, 13.089, 23.126], [8.905, 17.694, 23.126], [5.343, 15.392, 23.126], [7.48, 19.997, 23.126], [6.055, 22.3, 23.126], [7.48, 11.938, 25.181], [8.905, 9.635, 25.181], [6.055, 14.24, 25.181], [8.192, 18.846, 25.181], [4.631, 16.543, 25.181], [6.768, 21.149, 25.181], [5.343, 23.451, 25.181], [6.412, 9.635, 25.181], [7.836, 23.451, 25.181], [4.987, 11.938, 25.181], [7.124, 16.543, 25.181], [8.549, 14.24, 25.181], [5.699, 18.846, 25.181], [9.261, 21.149, 25.181]]}, "notes_on_the_results": {"warnings": ["The ceramic's top, from which the height is taken, is at its highest O, and 0.29 Å above the bare face's. Of the atoms in its outer 1 Å, 2 of 6 O have risen by 0.13 to 0.29 Å, 3 of 3 Ga have risen by 0.41 to 0.48 Å and 2 of 3 Li have sunk by 0.21 to 0.26 Å. The rest have kept their heights within 0.1 Å."]}, "run_times": ["search of a film's placings with PET-MAD (152 atoms): 218 s on 16 vCPUs (AMD EPYC).", "r²SCAN+rVV10 relaxation of a slab, 5 runs (56 to 152 atoms): 39 to 698 s each on 16 vCPUs (AMD EPYC, Intel Xeon).", "r²SCAN+rVV10 levels of a slab (152 atoms): 146 s on 16 vCPUs (AMD EPYC)."]}